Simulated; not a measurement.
{"formula": "FeSe", "space_group": "P4/nmm", "property": "barrier to an ion's migration", "of": {"ion": "Fe", "charge": 2, "mechanism": "interstitial", "path": "the easiest"}, "method": {"name": "r²SCAN+rVV10 in a supercell, on paths from nudged elastic bands in the learned potential PET-OMat", "program": "The DFT code, with UPET 0.3.1 and ASE 3.30 for the paths", "known_error": "For insulators' own interstitials we have compared only four barriers with measurements, and plain r²SCAN was 0.2 to 0.4 eV too low for F in three fluorites, and 0.06 for Ag in AgBr; none of those tests was on a magnet."}, "notes": ["For such a defect a potential can be much farther from DFT than for a simple ion in a salt.", "The remaining notes are on the crystal's structure and ground state.", "In square sheets of Fe in tetrahedra, r²SCAN gives moments that are too large, and often a gap. Real crystals with such sheets are mostly metals, with smaller moments or, as in FeSe and LiFeAs, no magnetic order.", "r²SCAN+rVV10 can choose the wrong magnetic order, or give one to a crystal that really has none."], "caution": "Some of these results are doubtful; see the notes after them.", "structure": {"origin_choice": 2, "cell": {"a": 3.91, "c": 5.496}, "sites": [["Fe", "2a", 0.75, 0.25, 0], ["Se", "2c", 0.25, 0.25, 0.2609]], "relaxed_in": "r²SCAN+rVV10", "starting_structure": "a measured one from the Crystallography Open Database"}, "values": {"barrier_eV": null}, "ground_state": {"method": "r²SCAN+rVV10", "program": "dft", "energy_above_hull_meV_per_atom": 0, "magnetic_order": "antiferromagnetic"}, "notes_on_the_results": {"notes": ["No barrier is given, since with the charge of Fe as a simple ion, the supercell of one of the interstitial's forms has no gap left, so either that isn't its charge, a level of the interstitial's own is partly filled, or the supercell is too small.", "The search ran in the learned potential PET-OMat, in a supercell of 64 atoms that repeats every 11.1 Å, with the crystal's lattice held. The interstitial is made by adding Fe²⁺, against a uniform background charge.", "As the potential relaxes it in this supercell, without DFT, the interstitial can rest in several forms. Form A is at (0.25, 0.25, 0.70), with 5 Se at 2.49 to 2.80 Å and 4 Fe at 2.53 Å. Form B, which is 0.43 eV higher, is at (0.25, 0.75, 0.50), with 4 Se at 2.41 Å and 2 Fe at 2.62 Å.", "Energies are counted from the interstitial's lowest form, and the potential's values, in the same supercell, are in brackets. Those values, all of the potential's other figures below and the lengths of the hops come from structures that the potential relaxed and DFT didn't. The interstitial's hop calculated in r²SCAN+rVV10 is one from form A to form B, of 2.19 Å in the bc plane, with its saddle at 0.46 eV (0.73).", "The potential's own energies, on structures that it relaxed and DFT didn't, give 0.73 eV in this supercell. Taken as they stand, DFT's give a path in the ab plane at 0.46 eV. That figure fails a check, so it may be far off, and doesn't count as a value.", "In the supercell the potential has 0.73 eV for the saddle that limits its own easiest path, and on the same structures, with no atom moved, a second potential, MACE-MPA-0, has 0.52 eV.", "The remaining notes are on the crystal's structure and ground state.", "Its volume ends 7% larger than in the measured structure from which it began, which is beyond the usual error.", "Only estimates put some other structures of this formula higher, so one may still be lower. They rest partly on a stored DFT result in the DFT code's r²SCAN, shifted by a fit to the scale of the DFT code's r²SCAN+rVV10, and partly on structures that a learned potential relaxed, and DFT didn't.", "In its magnetic order, a distortion strains the crystal by up to 2.6%, which is averaged out in the structure that is given."]}, "run_times": {"this_property": ["The learned potential PET-OMat, relaxations and nudged elastic bands for an interstitial's hops, then single points of the smaller cell in MACE-MPA-0 (65 atoms, at least 6 paths, minima and saddles relaxed again with 321 atoms): 8.6 min on 16 vCPUs (AMD EPYC).", "The learned potential PET-OMat, finite-difference Hessian to precondition DFT's steps, 2 runs (65 atoms): 57 to 64 s each on 4 vCPUs (AMD EPYC).", "r²SCAN+rVV10 single point, 7 runs (65 atoms, 9 k-points, spin-polarised, charged cell): 40 s to 1.8 min each on 16 vCPUs (AMD EPYC), summing to 8.5 min.", "Together these used 4.7 vCPU-hours."]}}